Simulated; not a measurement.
{"series": "Core levels after adsorption of TaCl5 on hydroxylated HfO₂", "what_changes": "its form and face", "about": "These values are gathered from the members' own records, and the series may have further members that aren't given here. A pair of members is compared in the methods that have both. The methods disagree on it if two put it in opposite orders, each by more than any stated margin, and it's otherwise too close to tell if one is within that margin. Signs are counted likewise. A percentage is null where the mean size is within the margin. Agreement between methods doesn't show that they're right.", "quantities": [{"quantity": "Ta 4f7/2 binding energy from the clean face's vacuum level, in eV", "methods_and_checks": ["Plane-wave PAW DFT in VASP 6.6.1, as the difference of total energies with and without a core hole, corrected on a surface for the hole's periodic images. Each functional takes the same structure, which r²SCAN+rVV10 in our DFT code relaxed, mostly from a learned potential's proposal. Each element's binding energies are tied to one measured line, so the functionals' agreement on their size shows little, and it's their changes between members that test them. The runs have a frozen core, and on our test molecules r²SCAN's 2p shifts of Al, Si, P and S were on average 6 to 7% larger than all-electron PySCF's, by up to 0.6 eV, and some metals' were off by as large a share or more. A small shift whose initial- and final-state parts nearly cancel can be off by a larger one. A member with unlike atoms of an element gives the sort that its note names. Unless the quantity names an element, that atom can be of another element from one member to the next, as the one that binds comes first. Outside metals each face has its own zero, its vacuum level, so a change of binding energy between faces includes that of their potentials, and spectra wouldn't show it as it stands. Members can differ in their site and coverage, and their own records have the known errors."], "members": [{"member": "hydroxylated monoclinic HfO₂(-111), with 2.3 terminal OH and 2.3 bridging OH per nm²", "note": "4f7/2 of Ta in TaCl5, bonded to 5 Cl, and to O of the surface; its own record has a doubt; its sort is unchecked against measurements. Its energy was slow to settle, probably as electrons drifted into a level that the hole pulls down, so every functional's value may include some or all of that transfer.", "r²SCAN": 31.95, "HSE06": 32.05, "PBEsol": 31.29}, {"member": "amorphous HfO₂ with 6.7 OH per nm²", "note": "4f7/2 of Ta in TaCl5, bonded to 5 Cl, and to O of the surface; its sort is unchecked against measurements", "r²SCAN": 31.18, "HSE06": 31.25, "PBEsol": 30.55}], "agreement": {"margin": 0.1, "all methods": {"on_each_member's_sign": {"agree": 2, "disagree": 0}, "on_each_pair's_order": {"agree": 1, "disagree": 0}}, "HSE06 against r²SCAN": {"on_each_member's_sign": {"agree": 2, "disagree": 0}, "on_each_pair's_order": {"agree": 1, "disagree": 0}, "mean_difference": 0.085, "mean_absolute_difference_as_percent_of_the_mean_size": 0.3, "mean_absolute_difference_in_changes_between_members_as_percent_of_their_mean_size": 3.9}, "PBEsol against r²SCAN": {"on_each_member's_sign": {"agree": 2, "disagree": 0}, "on_each_pair's_order": {"agree": 1, "disagree": 0}, "mean_difference": -0.645, "mean_absolute_difference_as_percent_of_the_mean_size": 2.0, "mean_absolute_difference_in_changes_between_members_as_percent_of_their_mean_size": 3.9}}}, {"quantity": "shift from free TaCl5's Ta bonded to 5 Cl, in eV", "methods_and_checks": ["Plane-wave PAW DFT in VASP 6.6.1, as the difference of total energies with and without a core hole, corrected on a surface for the hole's periodic images. Each functional takes the same structure, which r²SCAN+rVV10 in our DFT code relaxed, mostly from a learned potential's proposal. Each element's binding energies are tied to one measured line, so the functionals' agreement on their size shows little, and it's their changes between members that test them. The runs have a frozen core, and on our test molecules r²SCAN's 2p shifts of Al, Si, P and S were on average 6 to 7% larger than all-electron PySCF's, by up to 0.6 eV, and some metals' were off by as large a share or more. A small shift whose initial- and final-state parts nearly cancel can be off by a larger one. A member with unlike atoms of an element gives the sort that its note names. Unless the quantity names an element, that atom can be of another element from one member to the next, as the one that binds comes first. Outside metals each face has its own zero, its vacuum level, so a change of binding energy between faces includes that of their potentials, and spectra wouldn't show it as it stands. Members can differ in their site and coverage, and their own records have the known errors."], "members": [{"member": "hydroxylated monoclinic HfO₂(-111), with 2.3 terminal OH and 2.3 bridging OH per nm²", "note": "4f7/2 of Ta in TaCl5, bonded to 5 Cl, and to O of the surface; counted from free TaCl5's Ta bonded to 5 Cl; its own record has a doubt; its sort is unchecked against measurements. Its energy was slow to settle, probably as electrons drifted into a level that the hole pulls down, so every functional's value may include some or all of that transfer.", "r²SCAN": -1.9, "HSE06": -1.8, "PBEsol": -1.96}, {"member": "amorphous HfO₂ with 6.7 OH per nm²", "note": "4f7/2 of Ta in TaCl5, bonded to 5 Cl, and to O of the surface; counted from free TaCl5's Ta bonded to 5 Cl; its sort is unchecked against measurements", "r²SCAN": -2.67, "HSE06": -2.59, "PBEsol": -2.7}], "agreement": {"margin": 0.1, "all methods": {"on_each_member's_sign": {"agree": 2, "disagree": 0}, "on_each_pair's_order": {"agree": 1, "disagree": 0}}, "HSE06 against r²SCAN": {"on_each_member's_sign": {"agree": 2, "disagree": 0}, "on_each_pair's_order": {"agree": 1, "disagree": 0}, "mean_difference": 0.09, "mean_absolute_difference_as_percent_of_the_mean_size": 3.9, "mean_absolute_difference_in_changes_between_members_as_percent_of_their_mean_size": 2.6}, "PBEsol against r²SCAN": {"on_each_member's_sign": {"agree": 2, "disagree": 0}, "on_each_pair's_order": {"agree": 1, "disagree": 0}, "mean_difference": -0.045, "mean_absolute_difference_as_percent_of_the_mean_size": 2.0, "mean_absolute_difference_in_changes_between_members_as_percent_of_their_mean_size": 3.9}}}, {"quantity": "Cl 2p3/2 binding energy from the clean face's vacuum level, in eV", "methods_and_checks": ["Plane-wave PAW DFT in VASP 6.6.1, as the difference of total energies with and without a core hole, corrected on a surface for the hole's periodic images. Each functional takes the same structure, which r²SCAN+rVV10 in our DFT code relaxed, mostly from a learned potential's proposal. Each element's binding energies are tied to one measured line, so the functionals' agreement on their size shows little, and it's their changes between members that test them. The runs have a frozen core, and on our test molecules r²SCAN's 2p shifts of Al, Si, P and S were on average 6 to 7% larger than all-electron PySCF's, by up to 0.6 eV, and some metals' were off by as large a share or more. A small shift whose initial- and final-state parts nearly cancel can be off by a larger one. A member with unlike atoms of an element gives the sort that its note names. Unless the quantity names an element, that atom can be of another element from one member to the next, as the one that binds comes first. Outside metals each face has its own zero, its vacuum level, so a change of binding energy between faces includes that of their potentials, and spectra wouldn't show it as it stands. Members can differ in their site and coverage, and their own records have the known errors."], "members": [{"member": "hydroxylated monoclinic HfO₂(-111), with 2.3 terminal OH and 2.3 bridging OH per nm²", "note": "2p3/2 of Cl in TaCl5, bonded to Ta, and to Hf of the surface; the mean of 1 at 203.80 and 1 at 204.23 in r²SCAN; its sort is unchecked against measurements", "r²SCAN": 204.01, "HSE06": 204.05, "PBEsol": 203.99}, {"member": "amorphous HfO₂ with 6.7 OH per nm²", "note": "2p3/2 of Cl in TaCl5, bonded to Ta, and to Hf of the surface; its sort is unchecked against measurements", "r²SCAN": 203.32, "HSE06": 203.38, "PBEsol": 203.31}], "agreement": {"margin": 0.1, "all methods": {"on_each_member's_sign": {"agree": 2, "disagree": 0}, "on_each_pair's_order": {"agree": 1, "disagree": 0}}, "HSE06 against r²SCAN": {"on_each_member's_sign": {"agree": 2, "disagree": 0}, "on_each_pair's_order": {"agree": 1, "disagree": 0}, "mean_difference": 0.05, "mean_absolute_difference_as_percent_of_the_mean_size": 0.0, "mean_absolute_difference_in_changes_between_members_as_percent_of_their_mean_size": 2.9}, "PBEsol against r²SCAN": {"on_each_member's_sign": {"agree": 2, "disagree": 0}, "on_each_pair's_order": {"agree": 1, "disagree": 0}, "mean_difference": -0.015, "mean_absolute_difference_as_percent_of_the_mean_size": 0.0, "mean_absolute_difference_in_changes_between_members_as_percent_of_their_mean_size": 1.4}}}, {"quantity": "shift from free TaCl5's Cl bonded to Ta, in eV", "methods_and_checks": ["Plane-wave PAW DFT in VASP 6.6.1, as the difference of total energies with and without a core hole, corrected on a surface for the hole's periodic images. Each functional takes the same structure, which r²SCAN+rVV10 in our DFT code relaxed, mostly from a learned potential's proposal. Each element's binding energies are tied to one measured line, so the functionals' agreement on their size shows little, and it's their changes between members that test them. The runs have a frozen core, and on our test molecules r²SCAN's 2p shifts of Al, Si, P and S were on average 6 to 7% larger than all-electron PySCF's, by up to 0.6 eV, and some metals' were off by as large a share or more. A small shift whose initial- and final-state parts nearly cancel can be off by a larger one. A member with unlike atoms of an element gives the sort that its note names. Unless the quantity names an element, that atom can be of another element from one member to the next, as the one that binds comes first. Outside metals each face has its own zero, its vacuum level, so a change of binding energy between faces includes that of their potentials, and spectra wouldn't show it as it stands. Members can differ in their site and coverage, and their own records have the known errors."], "members": [{"member": "hydroxylated monoclinic HfO₂(-111), with 2.3 terminal OH and 2.3 bridging OH per nm²", "note": "2p3/2 of Cl in TaCl5, bonded to Ta, and to Hf of the surface; the mean of 1 at -2.17 and 1 at -1.74 in r²SCAN; counted from free TaCl5's Cl bonded to Ta (the mean of 5 such atoms, at 205.97 eV in r²SCAN, which lie from 205.54 to 206.26); its sort is unchecked against measurements", "r²SCAN": -1.95, "HSE06": -1.95, "PBEsol": -1.97}, {"member": "amorphous HfO₂ with 6.7 OH per nm²", "note": "2p3/2 of Cl in TaCl5, bonded to Ta, and to Hf of the surface; counted from free TaCl5's Cl bonded to Ta (the mean of 5 such atoms, at 205.97 eV in r²SCAN, which lie from 205.54 to 206.26); its sort is unchecked against measurements", "r²SCAN": -2.65, "HSE06": -2.62, "PBEsol": -2.65}], "agreement": {"margin": 0.1, "all methods": {"on_each_member's_sign": {"agree": 2, "disagree": 0}, "on_each_pair's_order": {"agree": 1, "disagree": 0}}, "HSE06 against r²SCAN": {"on_each_member's_sign": {"agree": 2, "disagree": 0}, "on_each_pair's_order": {"agree": 1, "disagree": 0}, "mean_difference": 0.015, "mean_absolute_difference_as_percent_of_the_mean_size": 0.7, "mean_absolute_difference_in_changes_between_members_as_percent_of_their_mean_size": 4.3}, "PBEsol against r²SCAN": {"on_each_member's_sign": {"agree": 2, "disagree": 0}, "on_each_pair's_order": {"agree": 1, "disagree": 0}, "mean_difference": -0.01, "mean_absolute_difference_as_percent_of_the_mean_size": 0.4, "mean_absolute_difference_in_changes_between_members_as_percent_of_their_mean_size": 2.9}}}, {"quantity": "shift from the substrate's own line, of a surface atom that the species has changed, in eV", "methods_and_checks": ["Plane-wave PAW DFT in VASP 6.6.1, as the difference of total energies with and without a core hole, corrected on a surface for the hole's periodic images. Each functional takes the same structure, which r²SCAN+rVV10 in our DFT code relaxed, mostly from a learned potential's proposal. Each element's binding energies are tied to one measured line, so the functionals' agreement on their size shows little, and it's their changes between members that test them. The runs have a frozen core, and on our test molecules r²SCAN's 2p shifts of Al, Si, P and S were on average 6 to 7% larger than all-electron PySCF's, by up to 0.6 eV, and some metals' were off by as large a share or more. A small shift whose initial- and final-state parts nearly cancel can be off by a larger one. A member with unlike atoms of an element gives the sort that its note names. Unless the quantity names an element, that atom can be of another element from one member to the next, as the one that binds comes first. Outside metals each face has its own zero, its vacuum level, so a change of binding energy between faces includes that of their potentials, and spectra wouldn't show it as it stands. Members can differ in their site and coverage, and their own records have the known errors."], "members": [{"member": "hydroxylated monoclinic HfO₂(-111), with 2.3 terminal OH and 2.3 bridging OH per nm²", "note": "4f7/2 of surface Hf bonded to 6 O, and to Cl of the species; its sort is unchecked against measurements", "r²SCAN": 0.21, "HSE06": 0.23, "PBEsol": 0.17}, {"member": "amorphous HfO₂ with 6.7 OH per nm²", "note": "4f7/2 of surface Hf bonded to 6 O, and to Cl of the species; its sort is unchecked against measurements", "r²SCAN": 0.75, "HSE06": 0.81, "PBEsol": 0.66}], "agreement": {"margin": 0.1, "all methods": {"on_each_member's_sign": {"agree": 2, "disagree": 0}, "on_each_pair's_order": {"agree": 1, "disagree": 0}}, "HSE06 against r²SCAN": {"on_each_member's_sign": {"agree": 2, "disagree": 0}, "on_each_pair's_order": {"agree": 1, "disagree": 0}, "mean_difference": 0.04, "mean_absolute_difference_as_percent_of_the_mean_size": 8.3, "mean_absolute_difference_in_changes_between_members_as_percent_of_their_mean_size": 7.4}, "PBEsol against r²SCAN": {"on_each_member's_sign": {"agree": 2, "disagree": 0}, "on_each_pair's_order": {"agree": 1, "disagree": 0}, "mean_difference": -0.065, "mean_absolute_difference_as_percent_of_the_mean_size": 13.5, "mean_absolute_difference_in_changes_between_members_as_percent_of_their_mean_size": 9.3}}}]}